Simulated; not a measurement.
{"formula": "Cs2Te", "space_group": "Pnma", "property": "electric field gradients and quadrupole couplings", "method": {"name": "r²SCAN+rVV10", "program": "dft", "known_error": "In our tests on 74 crystals, 83 quadrupole couplings of various elements lay typically 10% from the measured ones, and within 25% four times in five, though small ones can be far off."}, "notes": ["The gradients are for atoms at rest. Vzz is the tensor's principal value of largest size. A coupling is the size of eQVzz/h, for the isotope's tabulated quadrupole moment Q (Stone, IAEA, INDC(NDS)-0833, 2021). A site's number counts its element's sites in the structure's order.", "Spin–orbit coupling is left out, which can move the gradients at and beside Te. In our tests it moved some heavy elements' by next to nothing, and Bi's in Bi₂Se₃ by over half.", "The remaining notes are on the crystal's structure and ground state.", "The gap in r²SCAN+rVV10 is typically 20 to 30% too narrow, by our tests.", "With spin–orbit coupling a gap in r²SCAN+rVV10 is usually too narrow, so it needn't be nearer the real one than the gap without."], "values": {"sites": {"Cs1": {"Vzz_1e21_V_per_m2": 7.52, "asymmetry": 0.58, "Vzz_axis": "at 39° to its shortest bond (to Te)", "isotope": "133Cs", "quadrupole_coupling_size_MHz": 0.624, "highest_NQR_line_MHz": 0.129}, "Cs2": {"Vzz_1e21_V_per_m2": -3.6, "asymmetry": 0.15, "Vzz_axis": "at 25° to its shortest bond (to Te)", "isotope": "133Cs", "quadrupole_coupling_size_MHz": 0.299, "highest_NQR_line_MHz": 0.064}, "Te": {"Vzz_1e21_V_per_m2": 0.76, "asymmetry": 0.16}}}, "structure": {"cell": {"a": 8.351, "b": 6.056, "c": 11.527}, "sites": [["Cs", "4c", 0.0289, 0.25, 0.2012], ["Cs", "4c", 0.1921, 0.25, 0.5755], ["Te", "4c", 0.233, 0.25, 0.8969]], "relaxed_in": "r²SCAN+rVV10", "starting_structure": "a calculated one from the Materials Project"}, "ground_state": {"method": "r²SCAN+rVV10", "program": "dft", "energy_above_hull_meV_per_atom": 0, "magnetic_order": "none"}, "run_times": {"this_property": ["r²SCAN+rVV10 single point with electric field gradients (12 atoms, 72 k-points): 24 s on 4 vCPUs (AMD EPYC)."]}}